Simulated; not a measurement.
{"property": "migration barrier, by several methods", "host": "Ga2O3", "host_structure": "β-phase", "defect": "interstitial Fe", "charge": 3, "unpaired_electrons": 5, "definition": "The highest point of the lowest path that was found on which the guest can travel without end in at least one direction, counted from the defect's lowest form (a form is a relaxed local minimum), at a fixed charge and spin. As for diffusion in equilibrium, the path needn't pass through that form, though a guest that starts there has to get out of it first. The guest may take a host atom's site while that atom stays beside it (within 3.3 Å for the lowest form, unless the path has a lower one, and about 4.5 Å on the way, or 0.3 Å more in the larger cell). It leaves out the energy to form the defect, and any trapping at others. That path is r²SCAN's, for travel along [0 1 0]. A rough first look in r²SCAN tried the charges +3, +2, +1 and 0. This one was taken as the lowest of those over part of the gap. It needn't be the stable one at a given Fermi level.", "in_every_method": "The structures are r²SCAN's, in fixed supercells on the host's r²SCAN lattice, and the other methods' values are at those. A method shares the doubts of those that it builds on. There is no zero-point, thermal or spin–orbit term, and the two functionals have no added dispersion term. The number of unpaired electrons is held. A charged cell has a uniform background, and no correction, which would nearly cancel in a barrier.", "check_against_measurements": "The only measured barriers of interstitials in oxides were of H, Li and He in TiO₂, SnO₂ and In₂O₃. The methods agreed far better with each other than with those. The search can miss a lower form or path, which no later method would mend, and a measured barrier can include trapping or be along a harder direction.", "methods": [{"method": "r²SCAN", "program": "dft", "how": "Plane-wave PAW DFT, on the host's r²SCAN lattice, with the supercell fixed and all atoms free. Forms were relaxed from many starts and joined by climbing-image elastic bands, in r²SCAN at 420 eV, in 90 sites with one mean-value k-point. The search then went on from its low forms and hops in 240 sites with one mean-value k-point. In all it took 200 relaxations and 178 bands in r²SCAN. r²SCAN's barrier is from single points on the deciding structures, at 520 eV with 2×2×2 k-points. Those runs were made earlier, and aren't among the times below.", "known_error": "It missed 5 measured barriers in oxides by 0.42 eV on average (at worst 1.16 too low).", "barrier_eV": 0.69}, {"method": "HSE06", "program": "dft", "how": "r²SCAN's value, plus the change from r²SCAN to HSE06 in self-consistent single points, in 90 sites at 520 eV with one mean-value k-point.", "known_error": "It missed 5 measured barriers in oxides by 0.44 eV on average (at worst 1.17 too low).", "barrier_eV": 0.66}, {"method": "RPA+ on r²SCAN's orbitals", "program": "dft", "how": "r²SCAN's value, plus the change from r²SCAN to exact exchange with random-phase correlation and a local short-range correction, evaluated once on r²SCAN's orbitals. That is for the whole cell of 90 sites at 500 eV, without the cores' correlation, at the one k-point (½, ½, 0).", "known_error": "It missed 5 measured barriers in oxides by 0.47 eV on average (at worst 1.16 too low). Another k-point moved its change by up to 0.24 eV in a test with a small gap, and by 0.03 or less in four others.", "barrier_eV": 0.68, "each_run_with_its_scf": ["36.7 minutes on 32 vCPUs, with 29 GiB", "34.0 minutes on 32 vCPUs, with 29 GiB"]}, {"method": "RPA+ on HSE06's orbitals", "program": "dft", "how": "HSE06's value, plus the change from HSE06 to exact exchange with random-phase correlation and a local short-range correction, evaluated once on HSE06's orbitals. That is for the whole cell of 90 sites at 500 eV, without the cores' correlation, at the one k-point (½, ½, 0).", "known_error": "It missed 5 measured barriers in oxides by 0.47 eV on average (at worst 1.16 too low). Other k-points moved its change by up to 0.05 eV in five hops in Si and Ge.", "barrier_eV": 0.67, "each_run_with_its_scf": ["49.8 minutes on 60 vCPUs, with 42 GiB", "32.6 minutes on 60 vCPUs, with 42 GiB"]}, {"method": "CCSD(T) embedded in RPA+", "program": "dft", "how": "The value in RPA+ on HSE06's orbitals, plus the change when coupled cluster with singles, doubles and perturbative triples replaces it for a region around the defect, in the same cell and at the same k-point. It keeps about 8 to 11 virtual natural orbitals for each occupied one, with an MP2 correction for more. The rest of the crystal stays in RPA+.", "known_error": "It missed 5 measured barriers in oxides by 0.46 eV on average (at worst 1.13 too low). A larger region or more virtual orbitals moved it by up to 0.03 eV in five simple closed-shell hops.", "why_null": "It wasn't run, since a region of whole shells, with all the nearest neighbours of the atoms that change, would have over about 33 occupied orbitals, the limit that was set for these machines' memory.", "barrier_eV": null}], "structures": {"about": "r²SCAN's places in the smaller cell, in Å, of the atoms near the change, at the minimum and then at the saddle, where like atoms are paired by nearness. The saddle needn't lie beside the minimum, so the arrows needn't show a single hop, and an atom's periodic image may be nearer to the guest than the place that is shown.", "unit_cell_ang": [[12.255, 0.0, 0.0], [0.0, 3.039, 0.0], [-1.386, 0.0, 5.64]], "supercell_ang": [[0.0, -9.117, 0.0], [7.513, -4.558, -5.64], [10.869, 0.0, 5.64]], "atoms": ["Fe 0.00 0.00 0.00 → -0.11 -0.31 -2.02", "Ga 1.03 -1.61 -2.16 → 2.07 -1.71 -2.76", "Ga 2.62 -4.56 -3.66 → 3.69 -4.52 -4.25", "Ga 5.48 -4.56 -3.91 → 6.88 -4.55 -4.86", "O 0.45 -1.51 -3.85 → 0.50 -1.41 -3.69", "O 1.98 -3.17 -1.84 → 2.01 -3.08 -1.60", "O 5.33 -4.56 -5.71 → 4.97 -4.54 -5.60", "O 2.69 -6.08 -4.66 → 2.70 -6.06 -4.54", "O 2.69 -3.04 -4.66 → 2.71 -2.90 -4.42", "O 4.18 -4.56 -2.62 → 4.27 -4.54 -2.51", "O 1.43 0.00 1.16 → 1.30 -0.01 1.06", "O 6.54 -6.07 -3.66 → 6.53 -6.10 -3.74", "O -0.29 -1.69 -0.81 → -0.52 -1.51 -0.67", "O 6.54 -3.05 -3.67 → 6.56 -2.98 -3.79", "O 1.78 0.00 -1.56 → 1.87 -0.12 -1.70", "O -0.29 1.69 -0.81 → -0.37 1.27 -0.85", "O -1.88 0.00 -2.55 → -1.95 -0.06 -2.59", "O 4.07 -1.53 -2.51 → 4.00 -1.50 -2.56", "O 0.67 -4.56 -3.74 → 0.50 -4.51 -3.77", "O 1.98 -5.95 -1.84 → 1.97 -5.92 -1.56", "O 2.73 0.00 -4.57 → 2.77 -0.06 -4.55", "Ga 3.70 -1.54 -4.32 → 3.97 -1.47 -4.45", "O 0.45 1.51 -3.85 → 0.58 1.47 -3.75", "Ga 0.73 -4.56 -1.86 → 0.90 -4.48 -1.98", "Ga 1.03 1.61 -2.16 → 1.68 1.63 -2.31", "Ga -2.28 -1.54 -1.42 → -2.43 -1.60 -1.28", "Ga 3.85 -2.99 -1.26 → 3.91 -3.12 -1.25", "Ga 0.79 -6.15 -5.07 → 0.80 -6.05 -4.95", "Ga 0.79 -2.97 -5.07 → 0.76 -3.06 -5.02", "Ga -2.28 1.53 -1.42 → -2.27 1.52 -1.41", "Ga 3.82 0.00 -1.35 → 3.87 0.00 -1.22", "Ga 7.14 -6.10 -1.89 → 7.07 -6.08 -1.99", "Ga 7.14 -3.02 -1.89 → 7.07 -3.03 -2.01", "Ga 6.91 -7.60 -4.87 → 6.95 -7.59 -4.92", "Ga 3.70 -7.58 -4.32 → 3.72 -7.59 -4.37", "Ga 6.91 -1.51 -4.87 → 7.02 -1.47 -4.92", "Ga 3.85 -6.13 -1.26 → 3.89 -6.00 -1.29", "Ga 0.84 0.00 -5.00 → 0.85 0.02 -5.06", "O 0.99 -4.56 -6.33 → 0.99 -4.54 -6.33", "Ga 2.39 1.56 1.39 → 2.31 1.50 1.35", "Ga 2.39 -1.56 1.39 → 2.29 -1.53 1.32", "O 3.66 -1.52 0.04 → 3.68 -1.52 0.05", "O -1.90 -3.08 -2.53 → -1.97 -3.02 -2.54"]}, "run_times": ["r²SCAN single point, in the DFT code, 2 runs (91 atoms): 18 to 19 s each on 16 vCPUs (AMD EPYC).", "HSE06 single point, in the DFT code, 2 runs (91 atoms): 99 s each on 16 vCPUs (AMD EPYC).", "RPA+ single point on r²SCAN's orbitals, in the DFT code, 2 runs (91 atoms): 2,040 to 2,204 s each on 32 vCPUs (AMD EPYC).", "RPA+ single point on HSE06's orbitals, in the DFT code, 2 runs (91 atoms): 1,961 to 2,987 s each on 60 vCPUs (AMD EPYC, Intel Xeon)."]}